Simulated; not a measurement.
{"formula": "Nb2CoIr9", "space_group": "P4/mmm", "property": "plasma frequency and Fermi velocity", "method": {"name": "r²SCAN", "program": "The DFT code and BoltzTraP2 26.3.1", "known_error": "In our tests on 28 metals, its plasma frequencies missed the measured ones by 13% in the median and were mostly too high, most of all in the magnets Fe and FeSn, at 1.7 and 2.6 times the measured."}, "notes": ["BoltzTraP2 interpolated the bands from 1071 irreducible k-points. The sums over the Fermi surface are at 300 K, without spin–orbit coupling. The plasma frequency is Drude's, unscreened. All electrons are taken to have one mean free path λ, which isn't calculated. Correlations that make electrons heavier are left out.", "These are the figures of the magnetic order that is given, and can change much with that order.", "The remaining notes are on the crystal's structure and ground state.", "r²SCAN puts the magnetic metals Cr, Fe and Co too low in energy beside many of their compounds, so one that has been made can seem unstable, most of all where that element is among its competing phases.", "r²SCAN can give a metal moments that are too large, or that the real one lacks, and can choose the wrong order."], "structure": {"cell": {"a": 3.871, "c": 11.571}, "sites": [["Nb", "2g", 0, 0, 0.3283], ["Co", "1a", 0, 0, 0], ["Ir", "1c", 0.5, 0.5, 0], ["Ir", "2e", 0, 0.5, 0.5], ["Ir", "2h", 0.5, 0.5, 0.3319], ["Ir", "4i", 0, 0.5, 0.1629]], "relaxed_in": "r²SCAN", "starting_structure": "a calculated one from the Alexandria database"}, "values": {"plasma_frequency_eV": 4.58, "rms_fermi_velocity_1e5_m_per_s": 4.47, "resistivity_times_mean_free_path_1e-16_ohm_m2": 11.3, "lowest_plasma_frequency_eV": 3.07, "highest_plasma_frequency_eV": 5.17, "resistivity_times_mean_free_path_along_best_axis_1e-16_ohm_m2": 8.83, "resistivity_times_mean_free_path_along_worst_axis_1e-16_ohm_m2": 26.3}, "ground_state": {"method": "r²SCAN", "program": "dft", "energy_above_hull_meV_per_atom": 35, "magnetic_order": "antiferromagnetic"}, "notes_on_the_results": {"notes": ["The plasma frequency is 5.17 eV in the ab plane and 3.07 along c, with a root mean square of 4.58. On their own k-mesh, these sums have 0.58 states per eV and atom at the Fermi level.", "The resistivity times λ is 8.83 × 10⁻¹⁶ Ω m² in the ab plane and 26.3 along c, with a harmonic mean of 11.3."]}, "run_times": {"this_property": ["r²SCAN single point with band energies, 18 runs (24 atoms, 324 k-points, spin-polarised): from 65 s (bands at 36 k-points) to 3.8 min (bands at 214 k-points) on 16 vCPUs, summing to 44 min.", "BoltzTraP2, band interpolation and Boltzmann transport, 5 runs (24 atoms): from 10 s (50 bands, 36 irreducible k-points) to 23 s (52 bands, 1,071 irreducible k-points) on 4 vCPUs (AMD EPYC), summing to 69 s.", "Together these used 12 vCPU-hours."]}}